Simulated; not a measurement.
{"formula": "K2Li2CdF6", "space_group": "C2/m", "property": "refractive index and optical absorption", "method": {"name": "r²SCAN by independent particles, moved to HSE06's gap, without excitons, local fields, phonons or spin–orbit coupling", "program": "dft", "known_error": "In our tests on 54 crystals with direct gaps over 1.2 eV, it missed the refractive index measured below the gap by 3% on average, while Abbe numbers were about a quarter too high, and absorption near the edge was often only half the measured."}, "notes": ["The onsets rest on HSE06's gap, which is too narrow in such halides, and leave out excitons, which lower a real edge and so take back part of that error. In our tests on five, that gap lay from 1.5 eV under the measured edge of absorption to 0.3 above it.", "The remaining notes are on the crystal's structure and ground state.", "The gap of a halide in r²SCAN is typically 25 to 35% too narrow, by our tests."], "structure": {"cell": {"a": 10.064, "b": 5.892, "c": 6.26, "beta": 116.64}, "sites": [["K", "4i", 0.2101, 0, 0.6674], ["Li", "4i", 0.4356, 0, 0.2488], ["Cd", "2a", 0, 0, 0], ["F", "4i", 0.2418, 0, 0.1156], ["F", "8j", 0.0443, 0.2536, 0.2906]], "relaxed_in": "r²SCAN", "starting_structure": "a calculated one from the Alexandria database"}, "values": {"refractive_index_at_long_wavelengths": 1.4, "electronic_permittivity": 1.97, "refractive_index_at_589_nm": 1.41, "refractive_index_at_589_nm_by_polarisation": {"along b": 1.4, "at 6° from a": 1.41, "nearly perpendicular to the ab plane": 1.42}, "birefringence_at_long_wavelengths": 0.018, "birefringence_at_589_nm": 0.019, "abbe_number": 87, "onset_of_direct_absorption_at_1_per_μm_eV": 7.66, "onset_above_band_gap_eV": 0.67, "onset_of_direct_absorption_at_10_per_μm_eV": 8.18, "direct_absorption_at_589_nm_per_μm": 0, "efficiency_of_an_ideal_solar_cell_0.5_μm_thick_by_direct_absorption_percent": 0.0}, "ground_state": {"method": "r²SCAN", "program": "dft", "energy_above_hull_meV_per_atom": 69, "magnetic_order": "none"}, "notes_on_the_results": {"notes": ["Every transition is moved up by 1.36 eV, which makes the least direct gap 6.99 eV, as in HSE06. That is also its band gap.", "The transition across r²SCAN's least direct gap, at Γ, is forbidden or nearly so: its Kane energy 2|p|²/m is under 0.01 eV. The first transition at that point whose mean Kane energy is 1 eV or more lies 0.87 eV higher.", "Direct absorption that is under 1 per μm, but can still matter in a thick piece, begins at the least direct gap of 6.99 eV.", "Some polarisation reaches 1 per μm at 7.63 eV, and at 7.93 eV all of them do, a spread of 0.30 eV. The first polarisation lies along b and the last at 40° from a, 90° apart.", "Up to 14 eV, the mean ε₂, smoothed by 0.1 eV, has peaks of 0.96 at 9.4 eV, 0.96 at 10.9 eV and 1.2 at 13.2 eV."]}, "run_times": {"this_property": ["HSE06 single point with band energies (11 atoms, 30 k-points, bands at 5 k-points): 12 s on 16 vCPUs (Intel Xeon).", "r²SCAN single point with independent-particle optics (11 atoms, 96 k-points, 48-point k-mesh for the optics, 81 bands, k·p interpolation between the k-points): 62 s on 4 vCPUs (Intel Xeon).", "r²SCAN single point with independent-particle optics (11 atoms, 96 k-points, 1 k-point for the optics, 25 empty bands): 21 s on 4 vCPUs (Intel Xeon).", "Together these used 8.7 vCPU-minutes."]}}